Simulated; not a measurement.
{"formula": "CaAg2SiSe4", "space_group": "I222", "property": "point defect", "of": {"defect": "La on Ca's site"}, "method": {"name": "r²SCAN+rVV10 supercell at one k-point, searched from several starting structures in PBEsol, corrected for its size, and set against HSE06's band edges", "program": "VASP 6.6.1, with our DFT code for the band edges and the permittivity, and pydefect 0.10.1 for the correction"}, "notes": ["Charges from +1 to −1 were calculated, in a supercell of 48 atoms whose images lie 10.4 Å apart. There, at one mean-value k-point, away from Γ, VASP relaxed ten defect structures with PBEsol, and then, with r²SCAN+rVV10, the best at each charge that the defect held. A relaxation stops, often at its first step in the second functional, once it is predicted to gain under 4 meV more in the first or 8 meV in the second, and that gain is counted. One that runs out of steps may have up to 50 meV left. The size correction (after Kumagai and Oba) uses a static permittivity of 11.0 to 18.7 by axis.", "Only the nearest neighbours are listed, so longer bonds may be left out.", "The remaining notes are on the crystal's structure and ground state.", "r²SCAN+rVV10 puts Cu's and Ag's filled d levels too high, so such a compound's gap is typically 0.6 to 1.1 eV too narrow, and can close."], "caution": "Some of these results are doubtful; see the notes after them.", "values": {"stable_charges": null, "transition_levels": null, "formation_energy_with_fermi_level_at_valence_band_top_eV": null, "formation_energy_with_fermi_level_in_mid_gap_eV": null}, "structure": {"cell": {"a": 7.099, "b": 7.331, "c": 7.322}, "sites": [["Ag", "4g", 0, 0.2983, 0], ["Ca", "2b", 0.5, 0, 0], ["Si", "2c", 0, 0, 0.5], ["Se", "8k", 0.1851, 0.1773, 0.318]], "relaxed_in": "r²SCAN+rVV10", "starting_structure": "a calculated one, made by putting other elements into a structure from the Materials Project or the Crystallography Open Database and relaxing it with the learned potential PET-OMat"}, "ground_state": {"method": "r²SCAN+rVV10", "program": "our DFT code", "energy_above_hull_meV_per_atom": 42, "magnetic_order": "none"}, "notes_on_the_results": {"notes": ["The band edges are HSE06's, by our DFT code, 0.8 eV apart. Aligned by the mean electrostatic potential, HSE06's valence-band top lies 0.30 eV below r²SCAN+rVV10's, and its conduction-band bottom 0.18 eV above r²SCAN+rVV10's, whose gap is 0.32 eV with the supercell's settings. Unless it is said below, a deep level stays put while those edges move, so its depth changes by that edge's shift.", "The defect's levels aren't settled, since at a charge of +1 and −1 the whole cell rearranged. Started from the same rearrangement, the perfect supercell gains nothing that matters in PBEsol, so the rearrangement is the defect's own, and reaches too far for this cell.", "The study goes on without counting those runs of the defect, so none of the numbers below is settled. That leaves no calculated state at a charge of +1, though one there may be stable. It may lie far lower, so any formation energy below may be far too high, and any charge beyond those that were calculated is a guess. As the Fermi level rises through the gap, the defect's charge goes from 0 to −1. (0/−1) lies 0.72 eV above the valence-band top and 0.08 eV below the conduction-band bottom.", "At a charge of 0, with one unpaired electron and 55% of the atoms' spin on one La and two Ag, it has 6 Se at 3.03 to 3.18 Å, 2 Ag at 3.45 Å and 2 Si at 3.72 Å, where Ca had 8 Se at 3.02 to 3.48 Å and 2 Si at 3.67 Å (of which 2 Se are now 3.77 to 4.18 Å away), and lies 0.6 Å off the site. At a charge of −1, it has 6 Se at 2.99 to 3.15 Å, 2 Ag at 3.27 Å and 2 Si at 3.75 Å, where Ca had 8 Se at 3.02 to 3.48 Å and 2 Si at 3.67 Å (of which 2 Se are now 3.97 to 4.44 Å away), and lies 0.8 Å off the site.", "Formation energy, not settled: 1.48 eV with the Fermi level in mid-gap (1.48 eV at the valence-band top and 1.40 eV at the conduction-band bottom), under the conditions of growth that favour the defect most, with chemical potentials, counted from the elements at 0 K, of −5.43 eV for La and −4.19 eV for Ca, in equilibrium with elemental Ag, solid CaSe from the Materials Project, solid SiSe₂ (structure by analogy), solid Ag₈SiSe₆ from Alexandria and solid La₃AgSiSe₇ from the Materials Project. These energies put the crystal 42 meV per atom above its competing phases of other formulas, so it is taken as level with them, which narrows the chemical potentials' range or fixes them.", "At a charge of +1 and −1 at least one starting structure didn't settle, or rearranged the whole cell, and is left out. Where La has a partly filled d or f shell, its levels are less sure, since r²SCAN misplaces such a shell.", "These further numbers aren't settled. States at a charge of +1 and −1 aren't counted, since the whole cell rearranged. If they are counted, then by r²SCAN+rVV10's own states, at +1, 0 and −1, (+1/−1) lies 0.07 eV below the conduction-band bottom. The formation energy in mid-gap is then 1.03 eV, under the conditions of growth that favour the defect most."], "on_the_method": {"known_error": "Twenty donors' levels were 0.15 eV from measured ones on average, but the seven deeper than 0.1 eV were 0.4 off and the worst 1.4; formation energies were 0.5 eV off for Schottky and Frenkel pairs, nearly all in halides, and a like calculation of neutral oxygen vacancies was 0.8 eV off."}}, "run_times": {"this_property": ["Our DFT code, r²SCAN single point, 2 runs (8 atoms): 9 s (4×4×4 k-mesh) and 13 s (192 k-points) on 4 vCPUs (AMD EPYC).", "Our DFT code, r²SCAN single point with band energies, 2 runs (8 atoms, 108 k-points): 13 s (bands at 8 k-points) and 32 s (bands at 102 k-points) on 4 vCPUs (AMD EPYC).", "Our DFT code, HSE06 single point, 2 runs (8 atoms, 96 k-points): 8.1 to 8.9 min each on 16 vCPUs.", "Our DFT code, r²SCAN single point with band energies (8 atoms, 108 k-points, bands at 4 k-points): 13 s on 4 vCPUs (AMD EPYC).", "Our DFT code, r²SCAN DFPT Γ-point phonons, permittivity and Born charges with their ground state (8 atoms, 108 k-points, 500-point k-mesh for the density and further k-points of its own for the field's response): 3.3 min on 4 vCPUs (AMD EPYC 9R45).", "pydefect, finite-size charge corrections, 12 runs: 2 to 3 s each on 4 vCPUs, summing to 25 s.", "Its runs, timed or not, include those on the perfect crystal, and any on an element, but not those behind its hull of competing phases."]}}